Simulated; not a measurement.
{"formula": "Rb2TaBr4Cl2", "space_group": "C2/m", "property": "orbital make-up of the electronic states", "method": {"name": "r²SCAN+rVV10, with Löwdin's projections of the states", "program": "our DFT code", "known_error": "In our tests on 61 crystals, our DFT code and VASP agreed within 0.05 eV on a centre and 1 point on a share nine times in ten, but another choice of orbitals often changes a share by 10 to 60% of itself, and typically moves a centre by 0.1 eV, or by 0.3 for an early metal's d and 0.7 for a metal's p."}, "notes": ["Our DFT code projects the states on free atoms' orbitals, made orthogonal by Löwdin's method, and our own script averages over energy, so counts and shares are approximate.", "A shell's centre is the mean energy of the middle 80% of its filled states, over all its element's atoms, and its marks are the means around their 10% and 90% points. Its count includes its share of the bonds, so a formally empty shell has one too.", "Energies are from the valence-band top, and states are counted down to −17 eV. A shell may have gaps between its marks, so its centre is a mean and needn't be a level. Weight in a distant band can pull a mark far out, and the centre too.", "The shares of the highest filled and the lowest empty state are means over any states that are degenerate with them. Those within 0.3 eV can differ, since a flatter band nearby can outweigh that state.", "The rest of the states lies in shells that aren't named, such as most elements' outer s, or in no orbital, as between the atoms. Most metals' empty p shells aren't projected on, so their neighbours' counts and shares take in part of that weight.", "These states are calculated without spin–orbit coupling, which would split Br 4p, Rb 4p and Ta 5d.", "The remaining notes are on the crystal's structure and ground state.", "Without a U, the gap in r²SCAN+rVV10 of a compound with moments on an open d shell can be several times too narrow.", "The magnetic orders were compared without spin–orbit coupling, which is strong on Ta, and can change which is lowest.", "r²SCAN+rVV10 can choose the wrong magnetic order, or give one to a crystal that really has none."], "structure": {"cell": {"a": 12.108, "b": 7.486, "c": 6.042, "beta": 94.01}, "sites": [["Rb", "4i", 0.3429, 0, 0.7276], ["Ta", "2a", 0, 0, 0], ["Br", "8j", 0.0973, 0.2481, 0.7838], ["Cl", "4i", 0.1497, 0, 0.2704]], "relaxed_in": "r²SCAN+rVV10", "starting_structure": "a calculated one from the Alexandria database"}, "values": {"filled_shells": {"Rb 4p": {"electrons_per_atom": 6.0, "centre_eV": -11.4, "lower_mark_eV": -11.4, "upper_mark_eV": -11.4}, "Ta 5d": {"electrons_per_atom": 3.4, "centre_eV": null, "lower_mark_eV": null, "upper_mark_eV": 0.0}, "Br 4p": {"electrons_per_atom": 5.5, "centre_eV": -3.51, "lower_mark_eV": -5.1, "upper_mark_eV": -2.5}, "Cl 3p": {"electrons_per_atom": 5.4, "centre_eV": -4.54, "lower_mark_eV": -6.1, "upper_mark_eV": -2.8}}, "shares_within_0.3_eV_of_the_valence_band_top_percent": {"Ta 5d": 71, "Br 4p": 25, "the rest": 4}, "shares_within_0.3_eV_of_the_conduction_band_bottom_percent": {"Ta 5d": 74, "Cl 3p": 13, "Br 4p": 8, "the rest": 5}, "shares_of_the_highest_filled_state_percent": {"Ta 5d": 69, "Br 4p": 27, "the rest": 3}, "shares_of_the_lowest_empty_state_percent": {"Ta 5d": 75, "Cl 3p": 12, "Br 4p": 6, "the rest": 6}}, "ground_state": {"method": "r²SCAN+rVV10", "program": "our DFT code", "energy_above_hull_meV_per_atom": 11, "magnetic_order": "antiferromagnetic"}, "notes_on_the_results": {"notes": ["Part of Ta 5d lies far down, among the s bands, which pull its lower mark down to −9.9 eV, and can pull its centre too, which comes out at −4.18 eV, so neither is given as a value.", "The highest energy at which Rb 4p holds most of the states is −11.31 eV, and the next band begins 4.65 eV above that."]}, "run_times": {"this_property": ["Our DFT code, r²SCAN+rVV10 single point with density of states (18 atoms, 60 k-points, 360-point k-mesh for the density of states, spin-polarised): 4.1 min on 16 vCPUs (Intel Xeon)."]}}